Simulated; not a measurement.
{"molecule": "ScCl3", "what": "The cross section and rate for the ionisation of scandium trichloride by electrons, with its polarisability, in the gas", "formula": "Cl3Sc", "about": "Each species is calculated as one molecule in vacuum, in its lowest form found. Molecules are chosen to fill series, and some have never been made.", "series": ["The ions of MCl3, in the gas", "The ions of ScCl2X, in the gas", "The ions of ScX3, in the gas", "The ions of ScH₃₋ₙClₙ, in the gas", "The ions of ScMe₃₋ₙClₙ, in the gas", "The ions of ScEt₃₋ₙClₙ, in the gas", "The ions of Sc(vinyl)₃₋ₙClₙ, in the gas", "The ions of Sc(SiH3)₃₋ₙClₙ, in the gas", "The ions of ScF₃₋ₙClₙ, in the gas", "The ions of ScClₙ, in the gas", "The ions of ScCl₃₋ₙBrₙ, in the gas", "The ions of ScCl₃₋ₙIₙ, in the gas", "The ions of ScCl₃₋ₙ(NCO)ₙ, in the gas", "The ions of ScCl₃₋ₙ(NHMe)ₙ, in the gas", "The ions of ScCl₃₋ₙ(NMe2)ₙ, in the gas", "The ions of ScCl₃₋ₙ(OMe)ₙ, in the gas", "The ions of ScCl₃₋ₙ(OEt)ₙ, in the gas", "The ions of ScCl₃₋ₙ(SH)ₙ, in the gas", "The ions of ScCl₃₋ₙ(SMe)ₙ, in the gas"], "method": {"structure": "The lowest form found of the neutral, a singlet, from starts that the learned potential OrbMol-v2 proposed. It was relaxed in ωB97X-D3(BJ), in PySCF.", "cross_section": "The binary-encounter-Bethe (BEB) model of Kim and Rudd (Phys. Rev. A 50, 3954), a formula with no fitted constant, on the binding and kinetic energies of Hartree–Fock orbitals from PySCF 2.15.1. Those are in def2-TZVP. The level with the largest share (95%) of the orbital that ωB97X-D3(BJ)'s ion lacks is moved to ωB97M-V's vertical ionisation energy, as is any that lies above that, and the others keep Hartree–Fock's energies, which are often too deep. The rates depend strongly on those levels, so they're rougher than the peak. It's the total over all the ions that a collision gives, but leaves out excitation followed by autoionisation. Orbitals of like energies are listed together. Atoms beyond Ne have that basis uncontracted, and SBKJC core potentials, after Huo and Kim (Chem. Phys. Lett. 319, 576). Ionisation from those cores is left out.", "on_G₀W₀'s_levels": "The same sum, on ωB97X-D3(BJ)'s orbitals in that basis, with their binding energies from PySCF's G₀W₀ (density-fitted, by analytic continuation), and with no level moved. Each estimates a band of the photoelectron spectrum, without spin–orbit coupling, though beyond about 20 eV a real band often breaks up into satellites. Levels that DFT puts deeper than 40 eV only keep DFT's energies, and are marked so. A level's make-up is Löwdin's, in the free atoms' orbitals.", "dipole_and_polarisability": "ωB97M-V without its VV10 term, in PySCF, with all electrons in x2c-TZVPPall and diffuse functions. The polarisability is the electronic part alone, from the dipole in small static fields."}, "checks_against_measurements": ["On 1 measured peak cross section of a transition metal's compound, BEB on Hartree–Fock's levels is off by 0.30 Å² (2.0%), but that is too few to judge. BEB on G₀W₀'s levels is off by 9.7%.", "The rates, and the cross sections away from the peak, aren't checked.", "On 23 measured first photoelectron bands of transition metals' compounds (mostly closed shells), G₀W₀ is off by a mean of 0.25 eV (2.6%) and at most 0.7 eV, which passes the limit of 5% that was set beforehand. Their deeper levels aren't checked.", "On 16 measured polarisabilities (of hydrides, halides, three metallocenes and OsO4), ωB97M-V is off by a mean of 0.31 Å³ (3.6%), which passes the limit of 6% that was set beforehand, as do its trends. It had no case like this one, so this counts as unchecked."], "vertical_ionisation_energy_eV": {"ωB97M-V": 11.67, "PBE0-D3(BJ)": 11.17, "r²SCAN-D4": 10.9, "B2GP-PLYP-D3(BJ)": 11.5, "CCSD(T)": 11.76}, "Hartree–Fock_orbitals_[binding_eV,kinetic_eV,electrons]": [[12.5, 23.4, 2, "moved to the ionisation energy"], [13.1, 22.3, 10], [13.9, 27.7, 4], [14.5, 24.1, 2], [29.2, 15.8, 6], [46.8, 56.9, 6], [74.5, 32.6, 2]], "BEB_cross_section_Å²": {"12 eV": 0.0345, "15 eV": 1.33, "20 eV": 4.59, "30 eV": 8.54, "50 eV": 11.6, "70 eV": 12.2, "100 eV": 11.7, "200 eV": 9.15, "500 eV": 5.3, "1000 eV": 3.2}, "its_peak": {"eV": 71, "Å²": 12.2}, "BEB_rate_coefficient_for_Maxwellian_electrons_m³_per_s": {"kT = 2 eV": {"value": 1.7e-16, "with_the_methods'_highest_and_lowest_ionisation_energies": [1.6e-16, 2e-16]}, "kT = 3 eV": {"value": 1.9e-15, "with_the_methods'_highest_and_lowest_ionisation_energies": [1.9e-15, 2.1e-15]}, "kT = 5 eV": {"value": 1.5e-14, "with_the_methods'_highest_and_lowest_ionisation_energies": [1.5e-14, 1.6e-14]}, "kT = 10 eV": {"value": 8.4e-14, "with_the_methods'_highest_and_lowest_ionisation_energies": [8.3e-14, 8.6e-14]}}, "on_G₀W₀'s_levels": {"G₀W₀_levels_[binding_eV,kinetic_eV,electrons,make-up]": [[11.8, 23.7, 2, "100% Cl 3p"], [12.4, 23.2, 10, "92% Cl 3p"], [13.0, 29.4, 4, "84% Cl 3p"], [13.5, 25.0, 2, "87% Cl 3p"], [24.5, 16.0, 6, "90% Cl 3s"], [41.1, 56.3, 6, "99% Sc 3p", "DFT's"], [64.0, 32.3, 2, "99% Sc 3s", "DFT's"]], "BEB_cross_section_Å²": {"12 eV": 0.0189, "15 eV": 1.99, "20 eV": 5.49, "30 eV": 9.82, "50 eV": 13.0, "70 eV": 13.6, "100 eV": 13.0, "200 eV": 10.1, "500 eV": 5.8, "1000 eV": 3.48}, "its_peak": {"eV": 69, "Å²": 13.6}, "BEB_rate_coefficient_for_Maxwellian_electrons_m³_per_s": {"kT = 2 eV": 2.4e-16, "kT = 3 eV": 2.4e-15, "kT = 5 eV": 1.8e-14, "kT = 10 eV": 9.7e-14}, "agreement": "Its first level, at 11.81 eV, is 1% above ωB97M-V's vertical ionisation energy. Its peak is 12% above that on Hartree–Fock's levels, and its rate at kT = 3 eV is 30% above theirs."}, "in_ωB97M-V": {"dipole_moment_D": 0.01, "mean_polarisability_Å³": 11.2}, "atoms_in_ωB97X-D3(BJ)_Å": "Sc 0.000 0.000 0.000; Cl -1.472 -0.930 -1.452; Cl -0.662 0.528 2.104; Cl 2.133 0.406 -0.653", "run_times": ["ωB97X-D3(BJ) relaxations of a neutral species, with its vibrations, and its single points in four functionals and with spin–orbit coupling, and its ions at that structure, its Hartree–Fock orbitals and its dipole in small fields, in PySCF (4 atoms): 235 s on 4 vCPUs (Intel Xeon).", "ωB97X-D3(BJ) single points of a neutral and its cation, with the neutral's Hartree–Fock orbitals and G0W0 levels, in PySCF (4 atoms): 46 s on 4 vCPUs (Intel Xeon)."]}